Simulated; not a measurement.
{"material": "HfO2 with Ce on 18.8% of the cation sites, stress-free", "series": ["Fluorite oxides with 6 Ce on cation sites, in a cell of 32 formula units, stress-free: the host changes", "HfO2 with 6 X on cation sites, in a cell of 32 formula units, stress-free: the element X changes", "HfO2 with n Ce on cation sites, in a cell of 32 formula units, stress-free: the number n changes"], "method": "Plane-wave PAW DFT in our DFT code, with static nuclei, in a neutral periodic cell of 32 formula units, Hf26Ce6O64. Structures were searched with the learned potential PET-MAD, which also proposed the steps, and relaxed on r²SCAN+rVV10's forces at the k-point (¼, ¼, ¼). Values in r²SCAN, PBEsol and LDA are each relaxed again in that functional, on its own lattice, and HSE06's are single points on the r²SCAN+rVV10 structures. Energies, gaps and charges are taken on four k-points that include Γ, after a search for lower electronic states, which also tries spin in the main method, and in the others if the gap is narrow. A gap is between the last filled and the first empty level there, a defect's included. The smooth cutoff is centred at 570 eV, or 510 eV in HSE06. The cell's edges are free and its angles held. The polar phase's long axis is a, its polar and spacer layers alternate along b, and its polar axis is c. Space groups are those of the pure oxides. The starting state was tested for a plateau by relaxing its atoms further, towards 0.001 eV/Å, and then its cell if they moved, and any fall of over 0.5 meV per formula unit was kept. The reversed states and any minimum on a route weren't tested so. The cations are in one fixed quasi-random arrangement. Coordinations are Hoppe's effective ones, with their weighted bond lengths. The dopants' and vacancies' sites aren't searched again in the reversed state, so it can differ in energy. Uniform reversal is a climbing elastic band on which the rows of anions along c are held in step, as is the ions' net shift along a and b. The atoms are otherwise free. A barrier is its top over the starting state. That top wasn't tested for a second unstable direction, so a lower way may lie beside it. The polarisation is half the charge that a reversal moves along c, by Berry phases. Those phases, and the images' and the reversed state's energies, are at (¼, ¼, ¼). The steepest slope is the field along c at which the band's own path would run downhill throughout. Nothing is relaxed in a field, so it only estimates the intrinsic coercive field. Real films switch by nuclei and moving walls, at lower fields. The free path holds no atoms, and its barrier depends on the cell's size. It was searched with PET-MAD, on which its way between the saddles rests. The other methods have only the saddle that is highest in the main one.", "known_errors": ["The checks against measurements give mean differences, for r²SCAN+rVV10 unless another method is named. Our marks were set beforehand. A value's is in brackets, and changes between compositions or stresses have to be within 50% of their size, with 80% going the right way.", "The polarisation by the tetragonal route, against spontaneous ones inferred from Y-doped HfO2 films: 12% off on 3 values (mark 20%). This met our marks.", "That polarisation, against √3 times the remanent one of (111) HfO2 films with Ce, Y or Zr: 2.1 times as large on 5 values (mark 20%); the changes are 46% off; 2 of 2 go the right way. This missed our marks. A remanent value counts only the part of a film that is polar and switches.", "The steepest slope of a uniform reversal's energy against its polarisation, on the route where it's least, against the coercive fields along c of (111) HfO2 films with Ce, Y or Zr: 7.7 times as large on 5 values (mark 50%). This missed our marks. Films switch by nuclei and moving walls.", "Barriers have no measured values. Other dopants weren't checked, nor the effects of vacancies or strain.", "VASP's r²SCAN+rVV10 differs by 4% on 22 barriers (of 74 meV per formula unit on average).", "In undoped crystals, on 24 barriers (of 106 meV per formula unit on average), the differences from the RPA are 5% for r²SCAN+rVV10, 7% for r²SCAN, 5% for PBEsol, 9% for LDA and 12% for HSE06.", "The free path is searched twice, the second time harder, and the lower sound one is kept. ", "Our DFT code warns that the Berry phases' mesh is coarse, but 2×2×4 k-points changed 15 polarisations by 0.3% at most.", "Another quasi-random arrangement of the dopants changed 48 uniform barriers by 11% on average, and 37 meV per formula unit at most."], "doubts": ["Some of these results are doubtful; see the notes after them."], "starting_state": {"r²SCAN+rVV10": {"a_b_c_A": [5.288, 5.109, 5.132], "volume_per_cation_site_A3": 34.66, "by_element": {"Ce": {"coordination": 6.8, "bond_A": 2.27, "bader_charge_e": 2.41}, "Hf": {"coordination": 6.7, "bond_A": 2.138, "bader_charge_e": 2.73}, "O": {"coordination": 3.4, "bond_A": 2.155, "bader_charge_e": -1.33}}, "mean_anion_shifts_from_fluorite_A": {"tetragonal_along_a": 0.332, "polar_along_c": 0.254, "antipolar_along_c": 0.259}}, "gap_eV": {"r²SCAN+rVV10": 2.23, "HSE06": 3.8}}, "uniform_reversal": {"by the tetragonal structure": {"motion": "The threefold oxygens go back through their fluorite sites, and the same layers end polar.", "barrier_meV_per_formula_unit": {"r²SCAN": 42.9, "PBEsol": 34.2, "LDA": 28.1, "HSE06": 39.0}, "polarisation_uC_per_cm2": {"r²SCAN+rVV10": 45.6, "r²SCAN": 43.7, "PBEsol": 45.1, "LDA": 46.3}, "steepest_slope_as_a_field_there_and_back_MV_per_cm": {"r²SCAN+rVV10": [10.7, 9.7], "r²SCAN": [10.7, 9.7], "PBEsol": [9.6, 8.6], "LDA": [8.8, 7.8]}, "reversed_state's_energy_meV_per_formula_unit": {"r²SCAN+rVV10": 1.1, "r²SCAN": 1.1, "PBEsol": 1.2, "LDA": 1.6}, "r²SCAN+rVV10": {"band": "It began as a straight one by the undistorted tetragonal structure, since a band by way of the relaxed tetragonal minimum was higher.", "anions'_mean_travel_against_the_cations_A": 0.512, "effective_charge_of_an_anion_over_that_travel_e": -1.93, "images": {"charge_switched_uC_per_cm2": [0.0, 6.0, 12.0, 19.2, 29.5, 36.4, 48.0, 60.6, 65.8, 72.6, 79.2, 85.3, 91.2], "energy_meV_per_formula_unit": [0.0, 5.1, 17.6, 32.9, 38.7, 36.1, 38.4, 37.3, 30.0, 17.1, 5.6, 1.1], "largest_force_left_eV_per_A": 0.04}}, "top": {"r²SCAN+rVV10": {"a_b_c_A": [5.249, 5.124, 5.128], "volume_per_cation_site_A3": 34.48, "by_element": {"Ce": {"coordination": 7.4, "bond_A": 2.292, "bader_charge_e": 2.41}, "Hf": {"coordination": 6.4, "bond_A": 2.137, "bader_charge_e": 2.73}, "O": {"coordination": 3.3, "bond_A": 2.161, "bader_charge_e": -1.34}}, "mean_anion_shifts_from_fluorite_A": {"tetragonal_along_a": 0.264, "polar_along_c": 0.08, "antipolar_along_c": 0.056}}, "gap_eV": {"r²SCAN+rVV10": 2.4, "HSE06": 3.9}}}, "with the layers changing roles": {"motion": "The spacer layers turn polar as the polar ones turn into spacers. Halfway is the Pbcn structure, or the tetragonal one where the antipolar shift vanishes.", "barrier_meV_per_formula_unit": {"r²SCAN+rVV10": 75.4, "r²SCAN": 49.8, "PBEsol": 74.4, "HSE06": 37.1}, "HSE06_along_the_band": {"about": "The r²SCAN+rVV10 top is image 4, where the start is 0. HSE06 was run on each inner image whose r²SCAN+rVV10 energy over the start is positive and exceeds 80% of HSE06's at that top, and its highest counts as its top. Its own path wasn't relaxed.", "energy_by_image_meV_per_formula_unit": {"2": 24.4, "3": 37.1, "4": 32.5, "5": 24.3, "6": 19.0, "7": 17.6, "8": 25.8, "9": 33.2, "10": 23.3}}, "another_way": "In r²SCAN+rVV10 this band keeps an antipolar shift halfway, as the Pbcn structure does. A second band to the same state, begun by the tetragonal structure, has a barrier of 43.1 meV per formula unit. So this route's other values aren't for the lowest way to that state.", "polarisation_uC_per_cm2": {"r²SCAN+rVV10": 45.9, "r²SCAN": 44.0, "PBEsol": 45.5, "LDA": 47.1}, "steepest_slope_as_a_field_there_and_back_MV_per_cm": {"r²SCAN+rVV10": [14.0, 13.7], "r²SCAN": [11.0, 10.7], "PBEsol": [13.5, 13.4]}, "reversed_state's_energy_meV_per_formula_unit": {"r²SCAN+rVV10": 1.0, "r²SCAN": 1.2, "PBEsol": 1.3, "LDA": 1.9}, "no_field": "In LDA the band takes another way, or is too irregular for one.", "antipolar_shift_near_halfway_A": {"r²SCAN+rVV10": 0.32, "r²SCAN": 0.35, "PBEsol": 0.33, "LDA": 0.02}, "r²SCAN+rVV10": {"anions'_mean_travel_against_the_cations_A": 0.516, "effective_charge_of_an_anion_over_that_travel_e": -1.92, "images": {"charge_switched_uC_per_cm2": [0.0, 9.5, 20.3, 30.7, 44.3, 46.4, 48.3, 51.9, 62.6, 72.2, 82.4, 91.8], "energy_meV_per_formula_unit": [0.0, 11.6, 42.3, 68.0, 75.6, 74.5, 73.5, 73.3, 73.4, 64.7, 42.6, 13.2, 1.0], "largest_force_left_eV_per_A": 0.05}}, "top": {"r²SCAN+rVV10": {"a_b_c_A": [5.552, 5.082, 5.195], "volume_per_cation_site_A3": 36.65, "by_element": {"Ce": {"coordination": 6.1, "bond_A": 2.246, "bader_charge_e": 2.42}, "Hf": {"coordination": 5.8, "bond_A": 2.089, "bader_charge_e": 2.73}, "O": {"coordination": 2.8, "bond_A": 2.11, "bader_charge_e": -1.34}}, "mean_anion_shifts_from_fluorite_A": {"tetragonal_along_a": 0.457, "polar_along_c": 0.029, "antipolar_along_c": 0.294}}, "gap_eV": {"r²SCAN+rVV10": 2.41, "HSE06": 4.03}}}, "across the cation planes": {"motion": "The threefold oxygens go on through a plane of cations, by the Pbcm structure. That moves charge the opposite way to the other two routes.", "barrier_meV_per_formula_unit": {"r²SCAN+rVV10": 145.1, "r²SCAN": 157.3, "PBEsol": 148.3, "LDA": 146.0, "HSE06": 176.0}, "polarisation_uC_per_cm2": {"r²SCAN+rVV10": 73.0, "r²SCAN": 74.3, "PBEsol": 73.8, "LDA": 74.6}, "steepest_slope_as_a_field_there_and_back_MV_per_cm": {"r²SCAN+rVV10": [15.2, 14.6], "r²SCAN": [16.2, 15.5], "PBEsol": [16.0, 15.3], "LDA": [16.3, 15.4]}, "reversed_state's_energy_meV_per_formula_unit": {"r²SCAN+rVV10": 1.1, "r²SCAN": 1.1, "PBEsol": 1.2, "LDA": 1.6}, "r²SCAN+rVV10": {"anions'_mean_travel_against_the_cations_A": 0.771, "effective_charge_of_an_anion_over_that_travel_e": -2.05, "images": {"charge_switched_uC_per_cm2": [0.0, 7.6, 18.1, 33.0, 51.4, 72.5, 93.5, 112.2, 127.5, 138.4, 146.0], "energy_meV_per_formula_unit": [0.0, 7.1, 33.8, 82.2, 126.9, 145.0, 127.6, 82.9, 35.1, 8.1, 1.1], "largest_force_left_eV_per_A": 0.06}}, "top": {"r²SCAN+rVV10": {"a_b_c_A": [5.306, 5.054, 5.059], "volume_per_cation_site_A3": 33.91, "by_element": {"Ce": {"coordination": 6.8, "bond_A": 2.288, "bader_charge_e": 2.4}, "Hf": {"coordination": 6.2, "bond_A": 2.118, "bader_charge_e": 2.71}, "O": {"coordination": 3.1, "bond_A": 2.131, "bader_charge_e": -1.33}}, "mean_anion_shifts_from_fluorite_A": {"tetragonal_along_a": 0.371, "polar_along_c": 0.627, "antipolar_along_c": 0.629}}, "gap_eV": {"r²SCAN+rVV10": 2.06, "HSE06": 3.52}}}}, "easiest_uniform_route": {"r²SCAN+rVV10": "by the tetragonal structure", "HSE06": "with the layers changing roles or by the tetragonal structure (within 2 meV)", "note": "r²SCAN+rVV10 counts the second band with the layers changing roles. The other methods have only the first bands."}, "lowest_free_path_found": {"search": "PET-MAD relaxed 14 paths, towards 3 reversed states. The one that was kept, by its r²SCAN+rVV10 top, began as the route by the tetragonal structure, taken as a moving front. It has 1 high summit in PET-MAD, of which r²SCAN+rVV10 refined 1. No path began from the second, lower band with the layers changing roles, which might have led to a lower one.", "barrier_meV_per_formula_unit": {"r²SCAN+rVV10": 25.7, "HSE06": 30.6}, "r²SCAN+rVV10": {"barrier_eV_per_cell": 0.82, "barrier_over_the_lowest_uniform_one": 0.63, "rows_of_oxygen_at_the_top": {"under a fifth of the way": 1, "on their way": 7, "over four fifths of the way": 0}}, "top": {"r²SCAN+rVV10": {"a_b_c_A": [5.201, 5.156, 5.148], "volume_per_cation_site_A3": 34.51, "by_element": {"Ce": {"coordination": 7.5, "bond_A": 2.307, "bader_charge_e": 2.41}, "Hf": {"coordination": 6.6, "bond_A": 2.135, "bader_charge_e": 2.73}, "O": {"coordination": 3.4, "bond_A": 2.161, "bader_charge_e": -1.34}}, "mean_anion_shifts_from_fluorite_A": {"tetragonal_along_a": 0.223, "polar_along_c": -0.012, "antipolar_along_c": 0.039}}, "gap_eV": {"r²SCAN+rVV10": 2.2, "HSE06": 3.71}}}, "changes": {"from": "HfO2, stress-free", "the barrier to uniform reversal by the tetragonal structure, in meV per formula unit": {"r²SCAN+rVV10": -44.9, "r²SCAN": -41.7, "PBEsol": -45.6, "LDA": -50.8, "HSE06": -41.2, "methods_agree_on_the_sign": "yes"}, "the barrier to uniform reversal with the layers changing roles, in meV per formula unit": {"r²SCAN+rVV10": -17.4, "r²SCAN": -15.7, "PBEsol": -15.9, "HSE06": -14.9, "methods_agree_on_the_sign": "yes among these, but there is no value in LDA"}, "the barrier to uniform reversal across the cation planes, in meV per formula unit": {"r²SCAN+rVV10": -22.6, "r²SCAN": -24.7, "PBEsol": -22.2, "LDA": -20.2, "HSE06": -24.1, "methods_agree_on_the_sign": "yes"}, "the barrier on the lowest free path found, in meV per formula unit": {"methods_agree_on_the_sign": "yes among these, but there is no value in r²SCAN, PBEsol and LDA", "note": "The two paths lead to different reversed states, by different routes, which the methods can rank differently."}, "the polarisation that reverses by the tetragonal structure, in μC/cm²": {"r²SCAN+rVV10": -8.3, "r²SCAN": -8.5, "PBEsol": -9.3, "LDA": -10.6, "methods_agree_on_the_sign": "yes"}, "the polarisation that reverses across the cation planes, in μC/cm²": {"r²SCAN+rVV10": 4.8, "r²SCAN": 5.0, "PBEsol": 6.1, "LDA": 7.2, "methods_agree_on_the_sign": "yes"}}, "r²SCAN+rVV10_structure_at_the_top_by_the_tetragonal_structure": {"cell_A": [[10.498, 0.0, 0.0], [0.0, 10.247, 0.0], [0.0, 0.0, 10.256]], "fractional_positions": {"Ce": "0.0005 0.0014 0.0140; 0.2457 0.5025 0.2618; 0.4964 0.2433 0.2619; 0.4970 0.5004 0.5193; 0.4994 0.7546 0.7692; 0.7472 0.5030 0.2625", "Hf": "0.0057 0.0002 0.5082; 0.9962 0.2518 0.2647; 0.9911 0.2478 0.7552; 0.0048 0.5008 0.0074; 0.0021 0.5038 0.5122; 0.9941 0.7475 0.2616; 0.9950 0.7455 0.7566; 0.2454 0.9995 0.2613; 0.2407 0.0082 0.7612; 0.2527 0.2480 0.0056; 0.2490 0.2480 0.5104; 0.2401 0.5062 0.7610; 0.2557 0.7482 0.0127; 0.2527 0.7547 0.5150; 0.5092 0.0062 0.0108; 0.4972 0.0020 0.5146; 0.4956 0.2451 0.7636; 0.5017 0.4976 0.0091; 0.4979 0.7534 0.2609; 0.7451 0.9986 0.2623; 0.7475 0.0014 0.7567; 0.7572 0.2511 0.0101; 0.7554 0.2405 0.5111; 0.7481 0.4970 0.7621; 0.7582 0.7434 0.0062; 0.7539 0.7514 0.5107", "O": "0.1499 0.1381 0.1439; 0.0989 0.1308 0.3897; 0.1447 0.1337 0.6384; 0.1071 0.1419 0.8832; 0.0925 0.3831 0.1481; 0.1361 0.3771 0.4074; 0.0872 0.3913 0.6580; 0.1618 0.3938 0.9078; 0.1388 0.6398 0.1346; 0.1015 0.6359 0.3941; 0.1421 0.6352 0.6390; 0.0999 0.6322 0.8864; 0.0954 0.8876 0.1647; 0.1589 0.8903 0.4081; 0.0918 0.8866 0.6517; 0.1588 0.8825 0.8968; 0.3890 0.1041 0.1341; 0.3472 0.1180 0.3935; 0.3972 0.1267 0.6365; 0.3520 0.1234 0.8839; 0.3533 0.3649 0.1319; 0.3799 0.3686 0.3939; 0.3360 0.3695 0.6477; 0.4092 0.3677 0.8926; 0.4024 0.6203 0.1350; 0.3550 0.6371 0.3897; 0.3793 0.6272 0.6432; 0.3495 0.6176 0.8934; 0.3349 0.8524 0.1632; 0.4089 0.8724 0.4005; 0.3435 0.8820 0.6453; 0.4000 0.8727 0.9148; 0.6513 0.1291 0.1328; 0.6077 0.1115 0.3922; 0.6486 0.1355 0.6426; 0.6014 0.1294 0.8866; 0.6021 0.3864 0.1408; 0.6412 0.3640 0.4048; 0.5939 0.3861 0.6675; 0.6618 0.3820 0.9030; 0.6434 0.6472 0.1363; 0.6064 0.6305 0.3866; 0.6528 0.6311 0.6391; 0.6097 0.6210 0.8922; 0.5863 0.8961 0.1542; 0.6587 0.8705 0.3892; 0.6038 0.8913 0.6396; 0.6551 0.8827 0.8979; 0.8922 0.1262 0.1464; 0.8521 0.1208 0.3884; 0.8968 0.1154 0.6363; 0.8486 0.1247 0.8820; 0.8553 0.3676 0.1377; 0.8963 0.3712 0.3980; 0.8405 0.3609 0.6471; 0.9104 0.3673 0.8930; 0.8989 0.6262 0.1324; 0.8619 0.6300 0.3937; 0.8965 0.6148 0.6418; 0.8537 0.6144 0.8886; 0.8410 0.8664 0.1467; 0.9068 0.8728 0.3954; 0.8450 0.8647 0.6470; 0.8984 0.8601 0.8910"}}, "notes_on_the_results": {"doubts": ["In LDA the band with the layers changing roles settled on another way than in r²SCAN+rVV10, so its top (31.5 meV per formula unit) isn't counted as this route's barrier.", "r²SCAN+rVV10 found no saddle near the free path's top, which was only relaxed across PET-MAD's path, and wasn't relaxed in other functionals.", "The free path's top lies at 1.03 eV a cell in PET-MAD and 0.82 in r²SCAN+rVV10, where an atom has moved 0.84 Å from the path. So the search is a poor guide here, and it wasn't tested that this saddle still joins the two states."]}, "run_times": ["tighter r²SCAN+rVV10 relaxations of the phases in our DFT code, 11 runs (96 atoms): 123 to 207 s each on 8 vCPUs (Intel Xeon).", "one route's r²SCAN+rVV10 relaxations and elastic bands in our DFT code, with starts and steps from PET-MAD, 3 runs (96 atoms): 1,014 to 1,768 s each on 4 vCPUs (AMD EPYC).", "one route's r²SCAN+rVV10 relaxations and elastic bands in our DFT code, with starts and steps from PET-MAD (96 atoms): 334 s on 16 vCPUs (AMD EPYC).", "a search for paths with PET-MAD, and its r²SCAN+rVV10 saddles in our DFT code (96 atoms): 1,367 s on 8 vCPUs (AMD EPYC).", "a search for paths with PET-MAD, and its r²SCAN+rVV10 saddles in our DFT code (96 atoms): 1,031 s on 16 vCPUs (AMD EPYC).", "r²SCAN+rVV10 single points in our DFT code, with a search for lower electronic states and Bader charges (96 atoms): 1,474 s on 8 vCPUs (AMD EPYC).", "the phases, bands and saddle relaxed again in r²SCAN, in our DFT code, with steps from PET-MAD (96 atoms): 3,376 s on 4 vCPUs (AMD EPYC).", "tighter r²SCAN relaxations of the phases in our DFT code (96 atoms): 181 s on 8 vCPUs (AMD EPYC).", "r²SCAN single points in our DFT code, with a search for lower electronic states (96 atoms): 498 s on 8 vCPUs (AMD EPYC).", "the phases, bands and saddle relaxed again in PBEsol, in our DFT code, with steps from PET-MAD (96 atoms): 1,899 s on 4 vCPUs (AMD EPYC).", "tighter PBEsol relaxations of the phases in our DFT code (96 atoms): 160 s on 8 vCPUs (AMD EPYC).", "PBEsol single points in our DFT code, with a search for lower electronic states (96 atoms): 312 s on 8 vCPUs (AMD EPYC).", "the phases, bands and saddle relaxed again in LDA, in our DFT code, with steps from PET-MAD (96 atoms): 3,202 s on 4 vCPUs (AMD EPYC).", "tighter LDA relaxations of the phases in our DFT code (96 atoms): 134 s on 8 vCPUs (AMD EPYC).", "LDA single points in our DFT code, with a search for lower electronic states (96 atoms): 268 s on 8 vCPUs (AMD EPYC).", "HSE06 single points in our DFT code, with a search for lower electronic states (96 atoms): 93 s on one H200.", "r²SCAN+rVV10 single points in our DFT code, with a search for lower electronic states and Berry phases (96 atoms): 1,177 s on 16 vCPUs (AMD EPYC).", "r²SCAN single points in our DFT code, with a search for lower electronic states and Berry phases (96 atoms): 1,400 s on 16 vCPUs (AMD EPYC).", "PBEsol single points in our DFT code, with a search for lower electronic states and Berry phases (96 atoms): 1,188 s on 8 vCPUs (AMD EPYC).", "LDA single points in our DFT code, with a search for lower electronic states and Berry phases (96 atoms): 706 s on 16 vCPUs (AMD EPYC).", "r²SCAN+rVV10 single points in our DFT code, with a search for lower electronic states, 2 runs (96 atoms): 207 to 259 s each on 8 vCPUs (AMD EPYC).", "one route's r²SCAN+rVV10 relaxations and elastic bands in our DFT code, with starts and steps from PET-MAD (96 atoms): 1,283 s on 8 vCPUs (Intel Xeon).", "r²SCAN+rVV10 single points in our DFT code, with a search for lower electronic states (96 atoms): 122 s on 16 vCPUs (AMD EPYC).", "HSE06 single points in our DFT code, with a search for lower electronic states (96 atoms): 126 s on one H100."]}